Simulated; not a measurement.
{"formula": "CsEuAg2Te4", "space_group": "P4mm", "property": "plasma frequency and Fermi velocity", "method": {"name": "r²SCAN+rVV10", "program": "The DFT code and BoltzTraP2 26.3.1", "known_error": "In our tests on 28 metals, its plasma frequencies missed the measured ones by 13% in the median and were mostly too high, most of all in the magnets Fe and FeSn, at 1.7 and 2.6 times the measured."}, "notes": ["BoltzTraP2 interpolated the bands from 10230 irreducible k-points. The sums over the Fermi surface are at 300 K, without spin–orbit coupling. The plasma frequency is Drude's, unscreened. All electrons are taken to have one mean free path λ, which isn't calculated. Correlations that make electrons heavier are left out.", "These are the figures of the magnetic order that is given, and can change much with that order.", "The remaining notes are on the crystal's structure and ground state.", "r²SCAN puts Eu's filled 4f levels too high, which narrows the gap of a compound of divalent Eu or closes it, and its volume can be 5% too small."], "caution": "Some of these results are doubtful; see the notes after them.", "structure": {"cell": {"a": 4.483, "c": 12.364}, "sites": [["Cs", "1a", 0, 0, 0], ["Ag", "2c", 0.5, 0, 0.2954], ["Eu", "1b", 0.5, 0.5, 0.5325], ["Te", "1a", 0, 0, 0.4518], ["Te", "1b", 0.5, 0.5, 0.159], ["Te", "2c", 0.5, 0, 0.7368]], "relaxed_in": "r²SCAN+rVV10", "starting_structure": "a calculated one, made by putting other elements into a structure from the Materials Project or the Crystallography Open Database and relaxing it with the learned potential PET-OMat"}, "values": {"plasma_frequency_eV": 3.86, "rms_fermi_velocity_1e5_m_per_s": 6.42, "resistivity_times_mean_free_path_1e-16_ohm_m2": 33.6, "lowest_plasma_frequency_eV": 0.08, "highest_plasma_frequency_eV": 4.72, "resistivity_times_mean_free_path_along_best_axis_1e-16_ohm_m2": 22.5, "resistivity_times_mean_free_path_along_worst_axis_1e-16_ohm_m2": null, "spin_polarisation_of_current_percent": -33}, "ground_state": {"method": "r²SCAN+rVV10", "program": "dft", "energy_above_hull_meV_per_atom": 0, "magnetic_order": "ferromagnetic", "kind_of_order_is_decided_in_this_method": false}, "notes_on_the_results": {"notes": ["The plasma frequency is 4.72 eV in the ab plane and 0.08 along c, with a root mean square of 3.86.", "The resistivity times λ is 22.5 × 10⁻¹⁶ Ω m² in the ab plane and 5200 along c, with a harmonic mean of 33.6. A product of over 999 isn't given as a value, since it is only rough, and the k-mesh's noise can make it far too low.", "The mean plasma frequency is 2.24 eV for the majority spin and 3.14 eV for the minority spin, which add in squares. In these sums the two spins have 0.38 and 0.05 states per eV and atom, with root-mean-square velocities of 3.95 and 15.7 × 10⁵ m/s. With one relaxation time, the current's spin polarisation is 33%, in favour of the minority spin.", "A plasma frequency under 0.2 eV may be mostly the k-mesh's noise.", "The remaining notes are on the crystal's structure and ground state.", "The magnetic order is undecided, since the lowest states are too close to rank with confidence.", "r²SCAN+rVV10 can choose the wrong magnetic order in a metal."]}, "run_times": {"this_property": ["r²SCAN+rVV10 single point with band energies, 35 runs (8 atoms, 392 k-points, spin-polarised): from 28 s (bands at 44 k-points) to 4.3 min (bands at 640 k-points) on 16 vCPUs, summing to 55 min.", "BoltzTraP2, band interpolation and Boltzmann transport, 5 runs (8 atoms, 15 bands): from 13 s (44 irreducible k-points) to 36 s (1,397 irreducible k-points) on 4 vCPUs (AMD EPYC), summing to 1.8 min.", "BoltzTraP2, band interpolation and Boltzmann transport, 2 runs (8 atoms, 15 bands): 91 s (3,696 irreducible k-points) and 8.6 min (10,230 irreducible k-points) on 32 vCPUs (AMD EPYC).", "Together these used 20 vCPU-hours."]}}